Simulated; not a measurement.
{"formula": "K2ReN3", "space_group": "Cmcm", "property": "relaxed structure and formation energy", "method": {"name": "r²SCAN", "program": "our DFT code", "known_error": "On compounds other than oxides and halides in our tests, it missed measured formation enthalpies by 0.06 eV per atom and volumes by 1.6% on average. Its competing phases and elements may have used any of our builds. Put on one zero, their energies agreed within 0.13 meV per atom in nine of ten, but about one magnetic run in fifty ended in another state."}, "notes": ["The values with spin–orbit coupling rest on a further run, with no atom moved. All the others leave it out. In our tests on six compounds, our DFT code and VASP differed by 0.01 eV per atom on average in the coupling's effect on the formation energy.", "The hull is built from a list of measured and predicted phases of these elements, in the same method. Most of those were relaxed by a learned potential and then loosely by DFT, which in a few left the potential's cell as it was.", "In our tests the cohesive energies of 22 transition metals missed by 0.4 eV per atom on average, and a compound carries its elements' errors in proportion.", "A label such as N1 counts that element's sites, in the structure's order.", "The formation energy is relative to bcc K, hcp Re and N₂ molecules."], "structure": {"cell": {"a": 11.856, "b": 6.852, "c": 6.022}, "sites": [["K", "8g", 0.1533, 0.2965, 0.25], ["Re", "4c", 0, 0.8384, 0.25], ["N", "4a", 0, 0, 0], ["N", "8g", 0.1212, 0.6917, 0.25]], "relaxed_in": "r²SCAN", "before_relaxation": {"source": "a calculated one from the Alexandria database", "space_group": "Cmc2_1", "cell": {"a": 12.035, "b": 7.06, "c": 6.005}, "sites": [["K", "8b", 0.1566, 0.1827, 0], ["Re", "4a", 0, 0.3491, 0.4837], ["N", "4a", 0, 0.4511, 0.19], ["N", "8b", 0.1205, 0.2055, 0.5153]]}}, "values": {"formation_energy_eV_per_atom": -0.441, "energy_above_hull_meV_per_atom": 48, "cohesive_energy_eV_per_atom": 4.38, "band_gap_eV": 0.79, "gap_is_direct": false, "least_direct_gap_eV": 0.88, "density_g_per_cm3": 4.16, "volume_Å3_per_atom": 20.39, "magnetic_order": "none", "formation_energy_with_spin_orbit_eV_per_atom": -0.428, "band_gap_with_spin_orbit_eV": 0.77, "least_direct_gap_with_spin_orbit_eV": 0.86, "dimensions_of_bonding": 3, "is_polar": false, "nearest_neighbours_Å": {"Re–N": 1.75, "K–N": 2.73}, "neighbours": {"K": "6 N at 2.73 to 3.11 Å", "Re": "4 N (2 at 1.75 and 2 at 1.87 Å) [ReN₄ tetrahedron]", "N1": "2 Re at 1.87 Å (180° apart) and 4 K at 3.11 Å", "N2": "1 Re at 1.75 Å and 4 K (1 at 2.73, 1 at 2.77 and 2 at 3.04 Å)"}, "shortest_distances_of_other_pairs_Å": {"K–Re": 3.63, "K–K": 3.63, "Re–Re": 3.74}, "lowest_mixture_of_other_formulas": [{"formula": "K15Re7N19", "space_group": "P-1", "share_of_atoms": 0.911, "formation_energy_eV_per_atom": -0.425, "structure_is_from": "the Materials Project"}, {"formula": "N2", "space_group": "Pa-3", "share_of_atoms": 0.074, "formation_energy_eV_per_atom": -0.016, "structure_is_from": "the Materials Project"}, {"formula": "Re3N", "space_group": "P-6m2", "share_of_atoms": 0.015, "formation_energy_eV_per_atom": -0.103, "structure_is_from": "the Materials Project"}], "energy_above_that_mixture_meV_per_atom": -51}, "notes_on_the_results": {"notes": ["DFT reaches this structure both by itself and after a learned potential has taken the relaxation's first steps. No distortion of lower symmetry was looked for, except any that an order of spins or orbitals brings, so the crystal may be unstable against one.", "The crystal's relaxation began in space group Cmc2_1 with 12 atoms in the primitive cell, and ended within 0.03 Å of the higher symmetry of space group Cmcm.", "Through its 4 N, Re shares corners with 2 Re (Re–N–Re 180°). That count leaves out K.", "The crystal lies 48 meV per atom above another structure of this formula, one built by analogy with a form of Ba₂ReN₃, in space group Cmce. That structure has a formation energy of −0.489 eV per atom and 19.3 Å³ per atom, and is listed with 24 atoms in its primitive cell. On its own mesh of k-points, that structure's gap is 1.8 eV in r²SCAN.", "No moments survive from a start with parallel spins.", "The band gap is indirect, from a point near k = (0, 0.53, 0) to the zone-boundary point k = (1, 0, 0). The least direct gap lies at the zone-boundary point k = (1, 0, 0). Here k is in the reciprocal axes of the conventional cell.", "At its size, the gap in r²SCAN is typically 20 to 40% too narrow, by our tests, and can be under half the real one."]}, "run_times": {"relaxation_and_ground_state": ["The learned potential PET-MAD, first guess at the structure, which DFT may not use (12 atoms): 14 s on 4 vCPUs (AMD EPYC).", "Our DFT code, r²SCAN single point, 5 runs (12 atoms): from 9 s (32 k-points, spin-polarised) to 24 s (192 k-points) on 4 vCPUs, summing to 75 s.", "Our DFT code, r²SCAN relaxation, 4 runs (12 atoms): from 18 s (36 k-points, 5 steps) to 52 s (96 k-points, 11 steps) on 4 vCPUs (Intel Xeon), summing to 2.2 min.", "Our DFT code, r²SCAN relaxation (12 atoms, 160 k-points, 2 steps): 3 s on one H100 GPU.", "Our DFT code, r²SCAN single point with band energies (12 atoms, 90 k-points, bands at 114 k-points): 24 s on 4 vCPUs (Intel Xeon 6975P-C).", "Our DFT code, r²SCAN single point with band energies (12 atoms, 90 k-points, bands at 15 k-points): 4 s on 16 vCPUs (AMD EPYC).", "Our DFT code, r²SCAN+SOC single point with band energies (12 atoms, 60 k-points, bands at 11 k-points): 22 s on 4 vCPUs (Intel Xeon 6975P-C).", "Together these used 19 vCPU-minutes and 3 s of an H100."]}}